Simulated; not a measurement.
{"formula": "Rb3PaSe8", "space_group": "I-42m", "property": "electric field gradients and quadrupole couplings", "method": {"name": "r²SCAN+rVV10", "program": "dft", "known_error": "In our tests on 74 crystals, 83 quadrupole couplings of various elements lay typically 10% from the measured ones, and within 25% four times in five, though small ones can be far off."}, "notes": ["The gradients are for atoms at rest. Vzz is the tensor's principal value of largest size. A coupling is the size of eQVzz/h, for the isotope's tabulated quadrupole moment Q (Stone, IAEA, INDC(NDS)-0833, 2021). A site's number counts its element's sites in the structure's order. The gradients are calculated with harder PAW data than usual, which can change the gradients at elements other than Pa by about a tenth.", "Spin–orbit coupling is left out, which can move the gradients at and beside Pa. In our tests it moved some heavy elements' by next to nothing, and Bi's in Bi₂Se₃ by over half.", "The remaining notes are on the crystal's structure and ground state.", "Few compounds of Pa have been made, so a missing competing phase is likelier than usual.", "The gap in r²SCAN+rVV10 is typically 20 to 30% too narrow, by our tests.", "With spin–orbit coupling a gap in r²SCAN+rVV10 is usually too narrow, so it needn't be nearer the real one than the gap without."], "values": {"sites": {"Rb1": {"Vzz_1e21_V_per_m2": 3.77, "asymmetry": 0.0, "isotope": "87Rb", "quadrupole_coupling_size_MHz": 12.2, "highest_NQR_line_MHz": 6.09}, "Rb2": {"Vzz_1e21_V_per_m2": 4.21, "asymmetry": 0.0, "isotope": "87Rb", "quadrupole_coupling_size_MHz": 13.6, "highest_NQR_line_MHz": 6.8}, "Pa": {"Vzz_1e21_V_per_m2": -19.1, "asymmetry": 0.0, "Vzz_axis": "along c"}, "Se1": {"Vzz_1e21_V_per_m2": 50.2, "asymmetry": 0.27}, "Se2": {"Vzz_1e21_V_per_m2": 60.0, "asymmetry": 0.18}}}, "structure": {"cell": {"a": 8.884, "c": 10.014}, "sites": [["Rb", "2a", 0, 0, 0], ["Rb", "4d", 0, 0.5, 0.25], ["Pa", "2b", 0, 0, 0.5], ["Se", "8i", 0.1427, 0.1427, 0.2827], ["Se", "8i", 0.2277, 0.2277, 0.4951]], "relaxed_in": "r²SCAN+rVV10", "starting_structure": "a calculated one from the Alexandria database"}, "ground_state": {"method": "r²SCAN+rVV10", "program": "dft", "energy_above_hull_meV_per_atom": 0, "magnetic_order": "none"}, "run_times": {"this_property": ["r²SCAN+rVV10 single point with electric field gradients (12 atoms, 5×5×5 k-mesh, 800 eV cutoff): 73 s on 16 vCPUs (Intel Xeon)."]}}